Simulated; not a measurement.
{"material": "amorphous SiO₂/largely crystalline HfO₂ with an oxide layer of 75% Sr and 25% Pr", "family": "dipole layers between amorphous silica and largely crystalline hafnia", "design": {"dopant": "Sr", "codopant": "Pr", "share": 25}, "added_cations_1e14_per_cm2": {"Pr": 1.81, "Sr": 5.44}, "method": "Learned potentials made this structure. NEP89 quenched the two films, and PET-MAD relaxed them, and then, with every mass set to 25 u, melted the middle of the stack at 5000 K, held it at 3200 K for 4.5 ps, cooled it to 1400 K in 9 ps and then to 100 K, and relaxed it. r²SCAN in our DFT code at 500 eV (PAW, Γ point, dipole correction) then relaxed it for up to 12 steps, towards 0.12 eV/Å. Atoms tagged 0 stayed where the potentials put them, and those tagged 2 moved as one body. The undoped stacks' and crystalline oxides' values were calculated beforehand in our DFT code, with the same PAW files. A threshold shift is the vacuum step of a blank, which is the same stack with a layer of HfO₂, less this stack's. The learned potential is poor for open 4f shells, so it melted La in place of Pr, and only the DFT relaxation tells the two apart. There Pr is trivalent, with its 4f electrons held in the core, so their levels are left out of the gap.", "check_against_measurements": "This method missed its check: for six elements, differences between mean shifts were 0.32 V off, where 0.25 was allowed and predicting no change gives 0.44. That supports a large change's direction, and not its size. The other quantities are unchecked. No measured shift was compared for Pr. Measured with Sr alone, in other stacks: the most negative of five caps of unknown dose (Kirsch et al., Applied Physics Letters, 2008), whose shifts were 0.25 to 0.6 V in size (Sivasubramani et al., VLSI Symposium 2007).", "limits": "There is no silicon channel, gate metal or fixed charge, and the layer was put at the interface by hand. The potentials have no explicit long-range electrostatics. PET-MAD's energies favour large dipoles more than r²SCAN's do, so it probably exaggerates differences between layers. The slab's free faces can set its gap. The melt's height is fixed by an assumed volume for each oxide, which the added thickness mostly repeats.", "note": "This is one small glass. Its step scatters from glass to glass by 0.6 to 1.2 V, depending on the layer, so only the mean of many is a prediction. A state's shares are as our DFT code divides it among the atoms, and another division would give other shares.", "caution": "Some of these results are doubtful; see the notes after them.", "zero_of_the_shifts": "The blank only adds HfO₂ to HfO₂, which should shift nothing, yet its vacuum step lies 0.26 ± 0.05 V from that of the stack with no layer, for an unknown cause. So the zero of these shifts is unsure by about that much, and those from the blank were mostly more negative than the measured ones.", "threshold_shift_of_all_cells_V": {"mean": -0.888, "standard_error": 0.077, "cells": 127, "mean_from_the_stack_with_no_layer": -0.621}, "r2SCAN": {"vacuum_step_hafnia_less_silica_eV": 0.186, "slab_gap_eV": 3.639, "highest_filled_state_shares": {"Si": 0.0, "O": 0.94, "Hf": 0.05, "Sr": 0.0, "Pr": 0.0}, "lowest_empty_state_shares": {"Si": 0.15, "O": 0.62, "Hf": 0.21, "Sr": 0.02, "Pr": 0.0}, "threshold_shift_V": -1.347, "largest_force_left_eV_per_angstrom": 0.107, "dopants": {"Pr": {"effective_coordination_number": 6.12, "oxygen_bond_angstrom": 2.445, "share_of_its_oxygens_on_Si": 0.46, "share_of_its_oxygens_on_Hf": 0.69}, "Sr": {"effective_coordination_number": 4.94, "oxygen_bond_angstrom": 2.511, "share_of_its_oxygens_on_Si": 0.42, "share_of_its_oxygens_on_Hf": 0.67}}, "Si_O_Si_bridges": 44, "oxygens_on_one_Si": 8, "O_O_bonds": 0}, "structure_from_the_learned_potentials": {"cell_angstrom": [10.5, 10.5, 30.0], "elements": "Si Si O O Si O Si O Si Si O O O O O O Si O O Si O O Si O O O O O Si O O O O Si O O Si Si O O Si O Si Si O O Si Si O O O O O O Si O O O O O O O Si O O Si O Si Si O O Si O O O O O O Hf O Hf O O O Hf O O O O O O O Hf O O Hf O O O Hf O Hf Hf Hf Hf O Hf O Hf Hf O Hf O O O O O Hf O O Hf Hf O O Hf Hf O O O O O O O O O Hf Hf O O O Hf O Hf Hf Sr Sr Pr O O O O O Sr O Sr O Sr Sr Pr O O", "tags": "01010000111000011101111001001111111001100001110001010110001110011110111022211112211121111122122211112122122121122121211221212111121112221121111211111111111111111", "positions_angstrom": [[4.026, 0.804, 6.353], [8.345, 2.199, 12.164], [7.85, 9.579, 5.507], [5.986, 3.773, 14.781], [6.425, 9.243, 6.265], [7.815, 1.216, 8.721], [9.622, 6.257, 6.182], [5.628, 2.714, 9.0], [5.54, 7.913, 11.774], [2.692, 2.615, 11.145], [1.574, 3.764, 11.558], [0.784, 2.546, 5.662], [5.471, 4.987, 5.714], [0.204, 5.222, 5.482], [9.85, 6.064, 7.801], [1.915, 7.724, 11.494], [6.742, 1.885, 9.758], [1.391, 6.52, 9.239], [6.724, 6.075, 7.774], [6.554, 6.38, 9.392], [10.256, 4.21, 9.688], [2.199, 1.654, 9.894], [0.037, 4.084, 11.264], [9.876, 7.841, 5.835], [8.093, 5.905, 5.673], [5.75, 7.64, 10.161], [2.8, 4.302, 5.602], [1.184, 4.244, 7.675], [7.555, 3.756, 14.537], [8.359, 0.547, 12.078], [10.074, 5.587, 11.71], [3.282, 2.018, 12.481], [6.121, 0.623, 10.604], [4.736, 4.025, 9.276], [5.684, 5.14, 9.925], [3.598, 0.368, 7.887], [8.024, 10.09, 8.631], [1.286, 8.024, 10.085], [7.908, 4.971, 13.458], [4.524, 2.376, 6.197], [1.084, 0.961, 5.966], [5.212, 10.276, 5.881], [9.383, 9.387, 6.077], [9.174, 6.848, 11.09], [9.784, 2.86, 11.979], [3.756, 3.674, 10.485], [1.238, 4.073, 6.063], [2.177, 0.593, 8.675], [4.113, 4.438, 7.854], [8.547, 7.342, 12.546], [6.049, 7.687, 5.866], [1.751, 9.484, 9.368], [2.629, 0.649, 5.485], [8.083, 9.445, 10.089], [7.254, 10.169, 11.257], [6.734, 9.429, 7.867], [9.28, 9.691, 7.682], [1.032, 0.646, 7.553], [7.449, 2.768, 10.931], [4.694, 8.88, 14.932], [4.195, 8.453, 12.416], [10.432, 10.447, 5.384], [4.257, 4.004, 6.297], [6.61, 9.101, 12.239], [8.015, 6.351, 10.094], [3.603, 8.155, 13.957], [6.03, 6.576, 12.589], [0.467, 5.274, 8.695], [7.42, 6.493, 13.466], [10.118, 7.953, 10.423], [2.204, 8.918, 14.298], [6.55, 6.152, 6.18], [5.49, 9.846, 23.804], [7.956, 8.427, 22.462], [2.94, 9.97, 23.917], [0.868, 4.891, 14.595], [0.525, 4.433, 17.34], [2.218, 3.373, 20.187], [0.953, 9.031, 16.242], [10.463, 9.998, 23.96], [9.792, 1.423, 23.607], [6.406, 10.03, 20.17], [1.417, 9.984, 20.352], [9.854, 3.465, 19.794], [9.559, 4.761, 23.474], [5.273, 3.444, 19.6], [1.838, 0.358, 16.231], [1.594, 6.62, 20.033], [7.254, 7.146, 14.929], [0.165, 8.167, 21.844], [3.051, 6.628, 23.845], [7.98, 4.575, 22.29], [6.177, 1.504, 19.488], [0.555, 3.086, 23.754], [8.425, 6.453, 23.935], [6.711, 10.032, 22.234], [4.96, 1.424, 17.988], [4.76, 8.654, 18.098], [5.308, 5.053, 21.803], [2.055, 4.96, 16.103], [5.52, 1.371, 21.998], [5.996, 7.989, 19.665], [4.195, 8.31, 23.356], [1.885, 3.082, 22.228], [8.461, 9.714, 17.697], [2.708, 8.337, 21.941], [1.596, 10.033, 22.311], [7.456, 4.728, 18.113], [4.247, 1.123, 23.608], [9.492, 1.401, 19.86], [4.482, 6.609, 19.676], [9.617, 8.102, 23.512], [0.365, 6.513, 23.816], [5.491, 8.243, 21.705], [2.785, 4.875, 22.001], [0.317, 4.851, 21.864], [5.772, 1.814, 24.616], [3.954, 4.689, 20.152], [9.291, 9.756, 19.717], [8.642, 3.033, 24.316], [6.921, 6.402, 22.418], [3.271, 7.161, 18.043], [8.03, 0.943, 22.886], [1.948, 8.778, 18.185], [4.314, 5.01, 23.51], [8.117, 4.58, 19.905], [0.304, 1.42, 18.502], [7.676, 2.559, 20.478], [7.215, 6.485, 20.432], [3.471, 3.087, 23.679], [0.087, 1.37, 21.813], [9.695, 10.316, 16.215], [7.929, 1.083, 18.412], [5.543, 6.839, 23.792], [2.725, 1.219, 22.087], [1.678, 6.537, 22.247], [0.828, 4.747, 19.321], [4.676, 6.455, 16.714], [6.003, 4.366, 24.296], [7.054, 9.732, 16.216], [5.858, 8.102, 16.397], [10.02, 8.257, 17.722], [0.406, 8.439, 19.593], [6.832, 2.88, 23.376], [10.372, 2.158, 16.323], [5.279, 3.905, 17.085], [0.939, 6.89, 13.468], [1.908, 6.97, 16.458], [3.34, 6.554, 14.02], [9.636, 5.929, 19.248], [7.292, 7.893, 18.012], [7.857, 2.374, 13.667], [4.16, 4.388, 13.37], [2.913, 5.046, 18.301], [3.56, 0.943, 14.794], [8.556, 3.839, 15.757], [2.627, 0.696, 18.58], [8.446, 9.496, 14.315], [9.033, 6.004, 16.936], [10.168, 7.989, 14.987], [3.266, 3.492, 15.556]]}, "structure_after_r2SCAN": {"cell_angstrom": [10.5, 10.5, 30.0], "elements": "Si Si O O Si O Si O Si Si O O O O O O Si O O Si O O Si O O O O O Si O O O O Si O O Si Si O O Si O Si Si O O Si Si O O O O O O Si O O O O O O O Si O O Si O Si Si O O Si O O O O O O Hf O Hf O O O Hf O O O O O O O Hf O O Hf O O O Hf O Hf Hf Hf Hf O Hf O Hf Hf O Hf O O O O O Hf O O Hf Hf O O Hf Hf O O O O O O O O O Hf Hf O O O Hf O Hf Hf Sr Sr Pr O O O O O Sr O Sr O Sr Sr Pr O O", "tags": "01010000111000011101111001001111111001100001110001010110001110011110111022211112211121111122122211112122122121122121211221212111121112221121111211111111111111111", "positions_angstrom": [[4.026, 0.804, 6.353], [8.346, 2.276, 12.16], [7.85, 9.579, 5.507], [6.092, 4.028, 14.717], [6.425, 9.243, 6.265], [7.815, 1.216, 8.721], [9.622, 6.257, 6.182], [5.628, 2.714, 9.0], [5.58, 7.943, 11.759], [2.717, 2.636, 11.134], [1.592, 3.77, 11.554], [0.784, 2.546, 5.662], [5.471, 4.987, 5.714], [0.204, 5.222, 5.482], [9.85, 6.064, 7.801], [1.902, 7.756, 11.454], [6.753, 1.904, 9.758], [1.415, 6.517, 9.2], [6.724, 6.075, 7.774], [6.592, 6.38, 9.401], [10.257, 4.231, 9.701], [2.207, 1.665, 9.885], [0.068, 4.142, 11.278], [9.876, 7.841, 5.835], [8.093, 5.905, 5.673], [5.801, 7.648, 10.151], [2.8, 4.302, 5.602], [1.184, 4.244, 7.675], [7.662, 3.926, 14.501], [8.355, 0.625, 12.073], [10.167, 5.672, 11.697], [3.351, 2.068, 12.46], [6.126, 0.652, 10.607], [4.753, 4.037, 9.273], [5.716, 5.139, 9.921], [3.598, 0.368, 7.887], [8.024, 10.09, 8.631], [1.302, 8.031, 10.034], [8.057, 5.102, 13.391], [4.524, 2.376, 6.197], [1.084, 0.961, 5.966], [5.212, 10.276, 5.881], [9.383, 9.387, 6.077], [9.224, 6.897, 11.058], [9.79, 2.926, 11.976], [3.747, 3.711, 10.455], [1.238, 4.073, 6.063], [2.177, 0.593, 8.675], [4.113, 4.438, 7.854], [8.621, 7.456, 12.492], [6.049, 7.687, 5.866], [1.772, 9.492, 9.328], [2.629, 0.649, 5.485], [8.094, 9.478, 10.102], [7.266, 10.214, 11.265], [6.734, 9.429, 7.867], [9.28, 9.691, 7.682], [1.032, 0.646, 7.553], [7.451, 2.816, 10.912], [4.766, 9.006, 14.842], [4.208, 8.461, 12.349], [10.432, 10.447, 5.384], [4.257, 4.004, 6.297], [6.625, 9.147, 12.243], [8.058, 6.339, 10.094], [3.651, 8.258, 13.919], [6.103, 6.631, 12.588], [0.467, 5.274, 8.695], [7.511, 6.607, 13.442], [10.133, 7.976, 10.305], [2.247, 9.024, 14.218], [6.55, 6.152, 6.18], [5.647, 10.162, 23.722], [8.113, 8.743, 22.38], [3.097, 10.286, 23.836], [1.027, 5.02, 14.56], [0.661, 4.741, 17.26], [2.376, 3.674, 20.114], [1.058, 9.236, 16.181], [10.62, 10.314, 23.878], [9.949, 1.739, 23.526], [6.558, 10.322, 20.084], [1.549, 10.292, 20.275], [10.018, 3.762, 19.716], [9.716, 5.077, 23.393], [5.435, 3.742, 19.528], [1.977, 0.548, 16.125], [1.777, 6.943, 19.919], [7.356, 7.274, 14.896], [0.313, 8.462, 21.754], [3.208, 6.944, 23.763], [8.137, 4.891, 22.209], [6.335, 1.796, 19.422], [0.712, 3.402, 23.672], [8.582, 6.769, 23.853], [6.868, 10.348, 22.152], [5.106, 1.696, 17.937], [4.871, 8.913, 18.022], [5.473, 5.345, 21.724], [2.244, 5.23, 16.05], [5.676, 1.687, 21.917], [6.136, 8.273, 19.597], [4.352, 8.626, 23.274], [2.042, 3.398, 22.146], [8.571, 9.996, 17.606], [2.865, 8.653, 21.86], [1.753, 10.349, 22.229], [7.61, 5.013, 18.057], [4.404, 1.439, 23.526], [9.655, 1.71, 19.758], [4.634, 6.887, 19.61], [9.774, 8.418, 23.43], [0.522, 6.829, 23.734], [5.633, 8.55, 21.619], [2.942, 5.191, 21.919], [0.469, 5.176, 21.774], [5.929, 2.13, 24.534], [4.116, 4.973, 20.089], [9.43, 10.062, 19.622], [8.799, 3.349, 24.234], [7.078, 6.718, 22.336], [3.358, 7.446, 18.037], [8.188, 1.259, 22.805], [2.056, 9.076, 18.11], [4.471, 5.326, 23.428], [8.282, 4.884, 19.842], [0.451, 1.727, 18.379], [7.839, 2.858, 20.4], [7.372, 6.801, 20.348], [3.628, 3.403, 23.597], [0.234, 1.69, 21.725], [9.811, 10.558, 16.103], [8.07, 1.368, 18.322], [5.7, 7.155, 23.71], [2.882, 1.535, 22.005], [1.835, 6.853, 22.165], [0.984, 5.038, 19.239], [4.749, 6.691, 16.661], [6.16, 4.682, 24.214], [7.142, 9.955, 16.118], [5.958, 8.303, 16.357], [10.125, 8.53, 17.658], [0.525, 8.74, 19.529], [6.989, 3.196, 23.295], [10.561, 2.433, 16.18], [5.438, 4.161, 17.034], [0.982, 7.01, 13.469], [2.01, 7.235, 16.422], [3.362, 6.657, 14.035], [9.801, 6.234, 19.191], [7.415, 8.153, 17.924], [7.871, 2.499, 13.66], [4.206, 4.5, 13.337], [3.048, 5.316, 18.234], [3.755, 1.098, 14.791], [8.678, 4.041, 15.701], [2.753, 0.986, 18.493], [8.554, 9.643, 14.273], [9.206, 6.272, 16.88], [10.21, 8.1, 14.991], [3.4, 3.694, 15.55]]}, "notes_on_the_results": {"known_limit": "Where our DFT code holds a lanthanide's 4f shell in the core, it uses pslibrary's PAW files with an added f projector. That projector was set by agreement with VASP, so a repeat in VASP isn't wholly independent. "}, "run_times": ["melt and quench of 2 cells with the learned potential PET-MAD, 64 runs (161 atoms): 2,069 to 5,123 s each on 4 vCPUs (AMD EPYC, Intel Xeon).", "r²SCAN relaxation in our DFT code, 127 runs (161 atoms): 134 to 1,292 s each on 16 vCPUs (AMD EPYC, Intel Xeon).", "HSE06 single point in our DFT code, 4 runs (161 atoms): 418 to 782 s each on 16 vCPUs (AMD EPYC, Intel Xeon)."]}